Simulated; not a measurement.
{"step": "AlCl3* → AlCl2* + Cl*", "covered_by": "Rh*, 16 in the cell, or 15.8 a nm²", "face": "RhAl(110)", "about": "Part of a network of reactions for the thermal atomic layer deposition of RhAl on itself. The slab was cut from the crystal at rev-vdW-DF2's lattice (a = 2.990 Å), and is 6.4 Å thick, with its lowest 50% of atoms held and Al and Rh outermost. In rev-vdW-DF2 it had the lowest surface energy of 8 endings of 5 low-index faces that aren't polar, each in its smallest cell, at chemical potentials midway between those of the film's equilibria with its two neighbouring solids. In rev-vdW-DF2's tests of this slab with Cl, CO and an adatom, a finer k-mesh than the energies' moved an energy of adsorption by up to 0.04 eV (2.3%), a wider cell (where the site was the same) by 0.009 eV (0.5%), and more held layers by 0.06 eV (3.7%), where the percentages are of those energies' mean size.", "method": "Plane-wave PAW DFT in our DFT code. rev-vdW-DF2 made the structures and vibrations, from starts that learned potentials proposed, and r²SCAN+rVV10, optB88-vdW and RPBE are single points on those structures. optB88-vdW is close kin to rev-vdW-DF2, so their agreement shows little. RPBE has no dispersion, so it binds large fragments too weakly, to the slab and to each other. A star marks what is adsorbed. Energies are electronic, with no zero-point energy unless they say so. PET-MAD ran with D3 dispersion. The slab is Al32Rh32, with its lowest 32 atoms held, in a cell of 1.01 nm² by 25 Å, with a dipole correction. Its k-mesh is 2×2 shifted for structures and 3×3 for energies, which are extrapolated from a Gaussian smearing of 0.2 eV. Each energy had a search for lower electronic states. rev-vdW-DF2's also tested for a magnet, and the other methods have spin only where it found one. In a bond or a structure the slab's atoms are marked (s) and the layer's (l), and z is from the slab's highest atom under the layer alone. Atoms count as bonded within 1.22 times the sum of their covalent radii plus 0.1 Å, and hollows of different stacking aren't told apart. Wavenumbers are with the slab held still, so by the reduced mass the stretch of a bond to one of its atoms is too low, by up to about half where that atom is much the lighter. The layer is held still too, so the stretch of a heavy atom's bond to one of its light atoms can be several times too low. The layer serves as the surface. Its atoms stay near their places in the lowest arrangement found in which all touch the slab, and none of the slab's moves by over about 1.8 Å. Each energy is taken against that layer alone. Whatever the equation names is added to the whole layer. Whether such a layer would form, or last at a process's temperature, isn't tested here. Each reactant and product is at its lowest found, in a cell of its own with the whole layer.", "the_layer_alone_in_rev-vdW-DF2": {"copies_by_their_bonds": {"Rh to 1 Al and 2 Rh": 6, "Rh to 2 Al and 1 Rh": 6, "Rh to 2 Al and 2 Rh": 4}, "contacts_of_bonding_length_between_copies": {"Rh–Rh": 44}}, "search": "The learned potential PET-MAD began 18 scans and 40 guesses with the bonds half made, and refined the lowest. DFT tried 3 of its lowest paths, and a lower one may exist. Moves between sites are taken to be faster than the step.", "known_errors": ["Against 15 barriers of small molecules on Ru, Rh, Ir and NiAl, derived from measurements (three are those of functionals that match molecular beams, one of them RPBE), the mean absolute error was 0.41 eV (46% of the mean size) in rev-vdW-DF2, 0.50 (55%) in r²SCAN+rVV10, 0.35 (39%) in optB88-vdW and 0.16 (18%) in RPBE. On average rev-vdW-DF2 put the 7 from the gas 0.56 eV (77%) too low, the 5 splittings on the surface 0.29 eV (31%) too low and the 3 recombinations 0.28 eV (22%) too high. In rev-vdW-DF2, 29 differences between them of over 0.2 eV (0.87 on average) were 58% off, and 86% had the right sign. So rev-vdW-DF2 missed our pass mark (0.2 eV and 25%, with differences under 50% off and 85% right in sign). RPBE met it. Trends between faces are barely tested. No measured case had a halogen, a precursor or a large ligand, or was on Mo or a silicide.", "In all 26 whole reactions that were checked against tabulated enthalpies (of metal halides, carbonyls and RuO₄), all four methods put the way from the gaseous precursor to the film too far uphill, by a mean 1.6 to 1.9 eV a molecule (47% to 57% of the mean size). Their spread doesn't show this error, and how it's shared among the steps is unknown.", "That check is of clean faces. Among spectators only two values were checked, water's binding among O on Ru and CO's barrier to burning among O on Rh (with 0.44 of a layer, against the measured 0.5), and the mean absolute error was 0.18 eV (20% of the mean size) in rev-vdW-DF2, 0.33 (37%) in r²SCAN+rVV10, 0.18 (21%) in optB88-vdW and 0.27 (30%) in RPBE. These are too few for a pass.", "A lower arrangement may exist. A fragment that is no step's reactant has seldom had such a start.", "Of 161 random states and tops on covered faces, a search twice as long from another seed found one lower by over 0.1 eV for 29 (18%), by 1.12 eV at most, and only a higher one for 25. It found one for 1 of the 2 that had none.", "In 14 random cases with no spin in the narrower cells, VASP's r²SCAN+rVV10 gave the saddles' heights over their two ends within 0.008 eV of this program's on average (1.0% of their mean size), and 0.04 eV at worst."], "outcome": "The top is a saddle that was converged on DFT's forces, with a negative curvature along its mode. DFT relaxations from its two sides gave the structures before and after it. Those could stop at 0.05 eV/Å, so either may be a shelf and no true minimum.", "top_above_the_reactants_eV": {"covered": {"rev-vdW-DF2": 0.1, "r²SCAN+rVV10": 0.13, "optB88-vdW": 0.13, "RPBE": 0.09, "range": "0.04 eV, 36% of their mean size (0.03 eV without RPBE)"}}, "top_above_the_free_molecule_eV": {"covered": {"rev-vdW-DF2": -2.31, "r²SCAN+rVV10": -2.76, "optB88-vdW": -2.25, "RPBE": -0.99, "range": "1.77 eV, 85% of their mean size (0.51 eV without RPBE)", "signs": "agree"}, "clean": {"rev-vdW-DF2": -1.95, "r²SCAN+rVV10": -2.21, "optB88-vdW": -1.92, "RPBE": -0.89}}, "rise_of_the_top_from_the_clean_face_eV": {"rev-vdW-DF2": -0.36, "r²SCAN+rVV10": -0.54, "optB88-vdW": -0.33, "RPBE": -0.1, "range": "0.44 eV, 132% of their mean size (0.21 eV without RPBE)", "signs": "agree"}, "rates": {"about": "By transition-state theory, at kT/h over the highest in free energy of the top and the two sides, with no tunnelling, diffusion or count of equivalent paths. Where two fragments meet, a constant is per site, and is to be multiplied by both coverages. The adsorbate's atoms vibrate harmonically on a rigid slab, with imaginary modes and those under 50 cm⁻¹ raised to that, which understates the entropy of what is loosely bound. They leave out the layer's own vibrations and the entropy of its arrangements. The products apart have no energy here, so no rise to them is counted.", "°C": [200, 300, 400], "forward": {"rev-vdW-DF2_zero_point_change_to_the_top_eV": -0.01, "rev-vdW-DF2_prefactor_over_the_top_at_300_°C_per_s": "3.9e+12", "log10_rate_constant_per_s": {"rev-vdW-DF2": [11.6, 11.8, 11.9], "r²SCAN+rVV10": [11.3, 11.6, 11.7], "optB88-vdW": [11.4, 11.6, 11.8], "RPBE": [11.8, 12.0, 12.1], "range": [0.5, 0.4, 0.4], "range_without_RPBE": [0.3, 0.2, 0.2]}}, "from_the_gas": {"about": "Of an ideal gas that is trapped at every collision, and then either leaves or takes this step, on 15 sites a nm².", "collisions_per_site_and_s_at_10_Pa": [7000.0, 6400.0, 5900.0], "log10_chance_per_collision": {"rev-vdW-DF2": [0.0, 0.0, 0.0], "r²SCAN+rVV10": [0.0, 0.0, 0.0], "optB88-vdW": [0.0, 0.0, 0.0], "RPBE": [0.0, 0.0, 0.0], "range": [0.0, 0.0, 0.0], "range_without_RPBE": [0.0, 0.0, 0.0]}}}, "in_rev-vdW-DF2": {"apart": {"AlCl3*": "Al to 4 Rh; Cl to 1 Rh (×3)"}, "along_the_path": {"before": {"eV_against_the_top_on_the_structures_mesh": -0.05, "parting_Al1–Cl2_Å": 2.29, "bonded": "Al to 4 Rh; Cl to 1 Rh (×2)"}, "top": {"eV_against_the_top_on_the_structures_mesh": 0.0, "parting_Al1–Cl2_Å": 2.51, "bonded": "Al to 4 Rh; Cl to 1 Rh (×2)"}, "after": {"eV_against_the_top_on_the_structures_mesh": -0.15, "parting_Al1–Cl2_Å": 3.17, "bonded": "Al to 4 Rh; Cl to 2 Rh; Cl to 1 Rh"}}, "at_the_top": {"bonds_to_the_slab_Å": {"Al1–Rh(l)": [2.5, 2.56, 2.68, 2.8], "Cl2–Rh(l)": [2.36], "Cl3–Rh(l)": [2.52]}, "own_bonds_Å": {"Al1–Cl2": 2.51, "Al1–Cl3": 2.25, "Al1–Cl4": 2.13}, "bader_charge_e": 0.23, "bader_charges_e": {"Al1": 2.17, "Cl2": -0.53, "Cl3": -0.65, "Cl4": -0.76}, "work_function_eV": {"the_layer_alone": 5.35, "with_it": 5.72}, "wavenumbers_cm-1": "62i 39 55 68 87 123 130 154 211 262 360 512", "structure_Å": "Al1 0.00 0.00 3.90; Cl2 2.07 -1.38 4.21; Cl3 0.99 1.88 4.64; Cl4 -1.45 -0.83 5.21; Rh(l) -1.38 1.43 2.10; Rh(l) 1.26 1.41 2.17; Rh(l) 1.09 -1.32 2.06; Rh(l) -1.50 -1.22 1.87"}}, "doubts": ["Some of these results are doubtful; see the notes after them."], "notes_on_the_results": {"doubts": ["In rev-vdW-DF2 1 of 5 starts of AlCl3* didn't stay as they were. The lowest of those became AlCl2* + Cl*, 0.11 eV below the given state, which may be short-lived."]}, "run_times": ["a search for a fragment's layers with the learned potential PET-MAD (88 atoms): 1,387 s on 16 vCPUs (AMD EPYC).", "anneals by molecular dynamics, and relaxations with a learned potential, and not DFT (80 atoms): 131 s on one shared H100.", "relaxations with a learned potential, and not DFT (80 atoms): 2 s on one shared H100.", "rev-vdW-DF2 relaxation of a slab in our DFT code, 4 runs (80 atoms): 70 to 222 s each on 16 vCPUs (AMD EPYC).", "rev-vdW-DF2 single point on a slab in our DFT code, with a search for lower electronic states, 4 runs (80 to 84 atoms): 24 to 343 s each on 16 vCPUs (AMD EPYC, Intel Xeon).", "a search for a fragment's poses with the learned potential PET-MAD (84 atoms): 482 s on 16 vCPUs (AMD EPYC).", "a search for a step's saddles with the learned potential PET-MAD (84 atoms): 403 s on 16 vCPUs (AMD EPYC).", "rev-vdW-DF2 search for a saddle and its ends in our DFT code, with the learned potential PET-MAD choosing the steps (84 atoms): 543 s on 16 vCPUs (AMD EPYC).", "r²SCAN+rVV10 single point on a slab in our DFT code, with a search for lower electronic states, 2 runs (80 to 84 atoms): 108 to 124 s each on 16 vCPUs (AMD EPYC, Intel Xeon).", "optB88-vdW single point on a slab in our DFT code, with a search for lower electronic states, 2 runs (80 to 84 atoms): 48 to 62 s each on 16 vCPUs (AMD EPYC, Intel Xeon).", "RPBE single point on a slab in our DFT code, with a search for lower electronic states, 2 runs (80 to 84 atoms): 32 to 63 s each on 16 vCPUs (AMD EPYC).", "rev-vdW-DF2 force constants of an adsorbate by finite differences in our DFT code (84 atoms): 402 s on 16 vCPUs (Intel Xeon)."]}